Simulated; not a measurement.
{"formula": "K3HoTm2S6", "space_group": "C2/m", "property": "relaxed structure and formation energy", "method": {"name": "r²SCAN+rVV10", "program": "our DFT code"}, "notes": ["A learned potential took the relaxation's first steps, and DFT finished it. No distortion of lower symmetry was looked for, except any that an order of spins or orbitals brings, so the crystal may be unstable against one.", "The hull is built from a list of measured and predicted phases of these elements, in the same method. Most of those were relaxed by a learned potential and then loosely by DFT, which in a few left the potential's cell as it was.", "A label such as K1 counts that element's sites, in the structure's order.", "The formation energy is relative to bcc K, hcp Ho (taken without spin, though weak 5d moments would lower that metal by about 20 meV per atom in r²SCAN with 4f frozen), hcp Tm (taken without spin, though weak 5d moments would lower that metal by about 25 meV per atom in r²SCAN with 4f frozen) and orthorhombic S₈.", "Our list of phases has no other structure of this formula, so none was compared.", "Ho and Tm are calculated as trivalent, with their 4f electrons held in the core, so those moments and levels are left out. Their PAW files are pslibrary's, regenerated with an added f projector that was set by agreement with VASP.", "Holding 4f in the core leaves false steps in formation energy from one lanthanide to the next. The energy above the hull mostly cancels these steps. A frozen 4f shell overstates the lanthanides' contraction. In our r²SCAN tests against measured cells, insulators' volumes were typically 2% too large with Pr or Nd and 1 to 2% too small with Dy to Tm, against 0.5% too large with Y, La or Lu. Tm's empty 4f level may really lie below the conduction band, and narrow the gap.", "The gap in r²SCAN+rVV10 is usually too narrow, unless a real 4f level lies inside it."], "structure": {"cell": {"a": 6.877, "b": 11.913, "c": 7.613, "beta": 107.53}, "sites": [["K", "2a", 0, 0, 0], ["K", "4g", 0, 0.3338, 0], ["Ho", "2d", 0, 0.5, 0.5], ["Tm", "4h", 0, 0.1667, 0.5], ["S", "4i", 0.2318, 0, 0.7019], ["S", "8j", 0.2352, 0.3322, 0.7021]], "relaxed_in": "r²SCAN+rVV10", "before_relaxation": {"source": "a calculated one from the Alexandria database", "space_group": "C2/m", "cell": {"a": 6.944, "b": 12.028, "c": 7.717, "beta": 107.46}, "sites": [["K", "2a", 0, 0, 0], ["K", "4g", 0, 0.3335, 0], ["Ho", "2d", 0, 0.5, 0.5], ["Tm", "4h", 0, 0.1667, 0.5], ["S", "4i", 0.2312, 0, 0.6999], ["S", "8j", 0.2344, 0.3323, 0.6998]]}}, "values": {"formation_energy_eV_per_atom": -2.209, "energy_above_hull_meV_per_atom": 0, "band_gap_eV": 2.67, "gap_is_direct": false, "least_direct_gap_eV": 3.11, "density_g_per_cm3": 4.54, "volume_Å3_per_atom": 24.78, "magnetic_order_without_4f_moments": "none", "dimensions_of_bonding": 3, "is_polar": false, "nearest_neighbours_Å": {"Tm–S": 2.71, "Ho–S": 2.73, "K–S": 3.14}, "neighbours": {"K1": "6 S (2 at 3.14 and 4 at 3.16 Å) [KS₆ octahedron, angles 78 to 102°]", "K2": "6 S (2 at 3.14, 2 at 3.15 and 2 at 3.16 Å) [KS₆ octahedron, angles 78 to 102°]", "Ho": "6 S at 2.73 Å [HoS₆ octahedron, angles 86 to 94°]", "Tm": "6 S (2 at 2.71 and 4 at 2.72 Å) [TmS₆ octahedron, angles 86 to 94°]", "S1": "2 Tm at 2.72 Å, 1 Ho at 2.73 Å and 3 K (1 at 3.14 and 2 at 3.15 Å)", "S2": "2 Tm at 2.71 and 2.72 Å, 1 Ho at 2.73 Å and 3 K (1 at 3.14 and 2 at 3.16 Å)"}, "shortest_distances_of_other_pairs_Å": {"K–K": 3.96, "Tm–Tm": 3.97, "Ho–Tm": 3.97}, "lowest_mixture_of_other_formulas": [{"formula": "KTmS2", "space_group": "R-3m", "share_of_atoms": 0.667, "formation_energy_eV_per_atom": -2.209}, {"formula": "KHoS2", "space_group": "R-3m", "share_of_atoms": 0.333, "formation_energy_eV_per_atom": -2.208, "structure_is_from": "the Materials Project"}], "energy_above_that_mixture_meV_per_atom": 0}, "notes_on_the_results": {"notes": ["Through its 6 S, Ho shares edges with 6 Tm. Through its 6 S, Tm shares edges with 3 Ho and 3 Tm. That count leaves out K.", "No moments survive from a start with parallel spins.", "The band gap is indirect, from Γ to the zone-boundary point k = (0, 1, 0). The least direct gap lies at a point near k = (0, 0.89, 0). Here k is in the reciprocal axes of the conventional cell."], "on_the_method": {"known_error": "On compounds with a large volume per atom in our tests, it missed measured formation enthalpies by 0.06 eV per atom and volumes by 1.7% on average. Its competing phases and elements may have used any of our builds. Put on one zero, their energies agreed within 0.13 meV per atom in nine of ten, but about one magnetic run in fifty ended in another state."}}, "run_times": {"relaxation_and_ground_state": ["The learned potential PET-OMat, first guess at the structure, which DFT may not use (12 atoms): 7 s on 4 vCPUs (AMD EPYC).", "Our DFT code, r²SCAN+rVV10 single point (12 atoms, 32 k-points, spin-polarised): 24 s on 4 vCPUs (Intel Xeon).", "Our DFT code, r²SCAN+rVV10 single point (12 atoms, 180 k-points): 14 s on 16 vCPUs (Intel Xeon).", "Our DFT code, r²SCAN+rVV10 relaxation (12 atoms, 32 k-points, 5 steps): 9 s on 16 vCPUs (Intel Xeon).", "Our DFT code, r²SCAN+rVV10 single point with band energies (12 atoms, 40 k-points, bands at 76 k-points): 17 s on 16 vCPUs (Intel Xeon).", "Our DFT code, r²SCAN+rVV10 single point with band energies, 2 runs (12 atoms, 40 k-points): 18 s (bands at 18 k-points) and 21 s (bands at 27 k-points) on 4 vCPUs (Intel Xeon).", "Together these used 15 vCPU-minutes."]}}